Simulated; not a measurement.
{"formula": "CsScCl2F2", "space_group": "P4/mmm", "property": "spin–orbit splittings at the band edges", "method": {"name": "r²SCAN with spin–orbit coupling", "program": "dft", "known_error": "In our tests on 11 semiconductors with no atom heavier than tellurium, r²SCAN's split-off energies were typically 5% under the measured ones (in Carrier and Wei, arXiv:cond-mat/0403409), while its gaps are usually too narrow, and its spin splittings have had only one test against measurement (Sakano et al., arXiv:1205.3005)."}, "notes": ["The bands, and so the gap, were made self-consistent with spin–orbit coupling, with no atom moved.", "The crystal has an inversion, which with time reversal keeps every level twofold, so no band's spins are split.", "The remaining notes are on the crystal's structure and ground state.", "The gap of a halide in r²SCAN+rVV10 is typically 25 to 35% too narrow, by our tests."], "values": {"r²SCAN_gap_without_the_coupling_eV": 4.89, "r²SCAN_gap_with_the_coupling_eV": 4.83, "valence_top_at": "Γ", "conduction_bottom_at": "Γ", "valence_spin_splitting_meV": 0, "valence_spin_splitting_coefficient_α_eV_Å": 0, "conduction_spin_splitting_meV": 0, "conduction_spin_splitting_coefficient_α_eV_Å": 0}, "structure": {"cell": {"a": 4.061, "c": 8.764}, "sites": [["Cs", "1a", 0, 0, 0], ["Sc", "1d", 0.5, 0.5, 0.5], ["Cl", "2h", 0.5, 0.5, 0.2166], ["F", "2e", 0, 0.5, 0.5]], "relaxed_in": "r²SCAN+rVV10", "starting_structure": "a calculated one, made by putting other elements into a structure from the Materials Project or the Crystallography Open Database and relaxing it with the learned potential PET-OMat"}, "ground_state": {"method": "r²SCAN+rVV10", "program": "dft", "energy_above_hull_meV_per_atom": 18, "magnetic_order": "none"}, "notes_on_the_results": {"notes": ["Without the coupling, the conduction edge at Γ has three levels within 61 meV. With it, the second pair of levels there lies 53 meV higher than the first, and the third 73 meV higher. The closest fit to one threefold level has a split-off energy of 26 meV. That doesn't count as a value, since unrelated levels can fit so small an energy by chance.", "Without the coupling, the valence edge isn't a threefold level that lies clear of the other bands, so it gets no split-off energy."]}, "run_times": {"this_property": ["r²SCAN single point, 2 runs (6 atoms): 6 s (64 k-points) and 8 s (294 k-points) on 4 vCPUs (Intel Xeon).", "r²SCAN single point with band energies, 2 runs (6 atoms, 64 k-points): 7 s (bands at 63 k-points) and 11 s (bands at 3 k-points) on 4 vCPUs (Intel Xeon).", "r²SCAN+SOC single point with band energies (6 atoms, 64 k-points, with a search for the band edges over many further k-points): 8 s on 16 vCPUs (Intel Xeon).", "Together these used 4.3 vCPU-minutes."]}}